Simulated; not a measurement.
{"molecule": "ZrCl2(OMe)", "what": "The cross section and rate for the ionisation of dichloro(methoxo)zirconium by electrons, with its polarisability, in the gas", "formula": "CH3Cl2OZr", "ligands": {"OMe": "methoxo"}, "about": "Each species is calculated as one molecule in vacuum, in its lowest form found. Molecules are chosen to fill series, and some have never been made.", "series": ["The ions of MCl2(OMe), in the gas", "The ions of ZrCl2X, in the gas", "The ions of ZrClₙ(OMe), in the gas", "The ions of ZrCl₃₋ₙ(OMe)ₙ, in the gas", "The ions of ZrCl2(OMe)ₙ, in the gas"], "method": {"structure": "The lowest form found of the neutral, a doublet, from starts that the learned potential OrbMol-v2 proposed. It was relaxed in ωB97X-D3(BJ), in PySCF.", "cross_section": "The binary-encounter-Bethe (BEB) model of Kim and Rudd (Phys. Rev. A 50, 3954), a formula with no fitted constant, on the binding and kinetic energies of Hartree–Fock orbitals from PySCF 2.15.1. Those are in def2-TZVP. The level with the largest share (99%) of the orbital that ωB97X-D3(BJ)'s ion lacks is moved to ωB97M-V's vertical ionisation energy, as is any that lies above that, and the others keep Hartree–Fock's energies, which are often too deep. The rates depend strongly on those levels, so they're rougher than the peak. It's the total over all the ions that a collision gives, but leaves out excitation followed by autoionisation. Orbitals of like energies are listed together. Atoms beyond Ne have that basis uncontracted, and SBKJC core potentials, after Huo and Kim (Chem. Phys. Lett. 319, 576). Ionisation from those cores is left out.", "on_G₀W₀'s_levels": "The same sum, on ωB97X-D3(BJ)'s orbitals in that basis, with their binding energies from PySCF's G₀W₀ (density-fitted, by analytic continuation), and with no level moved. Each estimates a band of the photoelectron spectrum, without spin–orbit coupling, though beyond about 20 eV a real band often breaks up into satellites. Levels that DFT puts deeper than 40 eV only keep DFT's energies, and are marked so. A level's make-up is Löwdin's, in the free atoms' orbitals. Each spin has levels of its own, which only roughly stand for the ion's multiplets.", "dipole_and_polarisability": "ωB97M-V without its VV10 term, in PySCF, with all electrons in x2c-TZVPPall and diffuse functions. The polarisability is the electronic part alone, from the dipole in small static fields."}, "checks_against_measurements": ["On 1 measured peak cross section of a transition metal's compound, BEB on Hartree–Fock's levels is off by 0.30 Å² (2.0%), but that is too few to judge. BEB on G₀W₀'s levels is off by 9.7%.", "The rates, and the cross sections away from the peak, aren't checked.", "On 23 measured first photoelectron bands of transition metals' compounds (mostly closed shells), G₀W₀ is off by a mean of 0.25 eV (2.6%) and at most 0.7 eV, which passes the limit of 5% that was set beforehand. Their deeper levels aren't checked.", "On 16 measured polarisabilities (of hydrides, halides, three metallocenes and OsO4), ωB97M-V is off by a mean of 0.31 Å³ (3.6%), which passes the limit of 6% that was set beforehand, as do its trends. It had no case like this one, so this counts as unchecked."], "vertical_ionisation_energy_eV": {"ωB97M-V": 7.38, "PBE0-D3(BJ)": 7.37, "r²SCAN-D4": 7.32, "B2GP-PLYP-D3(BJ)": 7.32, "CCSD(T)": 7.37}, "Hartree–Fock_orbitals_[binding_eV,kinetic_eV,electrons]": [[8.8, 30.9, 1, "moved to the ionisation energy"], [12.3, 27.3, 2], [12.6, 21.9, 1], [12.6, 23.3, 4], [12.7, 28.2, 1], [12.7, 32.6, 1], [12.7, 39.0, 1], [13.0, 46.9, 2], [13.7, 32.3, 2], [13.9, 24.8, 2], [17.5, 35.8, 4], [17.5, 51.8, 2], [25.3, 44.5, 2], [28.7, 15.9, 4], [35.9, 70.0, 2], [41.0, 42.1, 1], [42.0, 39.9, 1], [43.0, 41.2, 4], [69.6, 27.7, 2], [307.3, 436.0, 2], [559.8, 794.4, 2]], "BEB_cross_section_Å²": {"8 eV": 0.0856, "10 eV": 0.37, "12 eV": 0.616, "15 eV": 2.19, "20 eV": 5.49, "30 eV": 9.96, "50 eV": 13.6, "70 eV": 14.4, "100 eV": 14.1, "200 eV": 11.2, "500 eV": 6.59, "1000 eV": 4.0}, "its_peak": {"eV": 75, "Å²": 14.5}, "BEB_rate_coefficient_for_Maxwellian_electrons_m³_per_s": {"kT = 2 eV": {"value": 5.1e-16, "with_the_methods'_highest_and_lowest_ionisation_energies": [5.1e-16, 5.2e-16]}, "kT = 3 eV": {"value": 3.4e-15, "with_the_methods'_highest_and_lowest_ionisation_energies": [3.4e-15, 3.4e-15]}, "kT = 5 eV": {"value": 2e-14, "with_the_methods'_highest_and_lowest_ionisation_energies": [2e-14, 2e-14]}, "kT = 10 eV": {"value": 1e-13, "with_the_methods'_highest_and_lowest_ionisation_energies": [1e-13, 1e-13]}}, "on_G₀W₀'s_levels": {"G₀W₀_levels_[binding_eV,kinetic_eV,electrons,make-up]": [[7.4, 30.0, 1, "70% Zr 4d, 26% Zr 5s"], [11.4, 38.9, 2, "54% Cl 3p, 34% O 2p"], [11.7, 32.4, 4, "69% Cl 3p, 21% O 2p"], [12.0, 22.7, 4, "90% Cl 3p"], [12.0, 40.5, 2, "37% O 2p, 31% Cl 3p"], [12.8, 31.0, 2, "58% Cl 3p"], [13.0, 24.9, 2, "83% Cl 3p"], [16.1, 54.4, 2, "53% O 2p, 22% C 2p"], [16.2, 34.0, 4, "46% C 2p, 26% O 2p"], [22.7, 46.7, 2, "36% C 2s, 31% H 1s"], [24.2, 16.0, 4, "90% Cl 3s"], [30.8, 71.2, 2, "60% O 2s"], [37.2, 40.8, 2, "98% Zr 4p"], [38.1, 40.7, 4, "94% Zr 4p"], [61.5, 27.8, 2, "98% Zr 4s", "DFT's"], [281.4, 435.6, 2, "99% C 1s", "DFT's"], [523.7, 793.8, 2, "100% O 1s", "DFT's"]], "BEB_cross_section_Å²": {"8 eV": 0.0793, "10 eV": 0.365, "12 eV": 0.72, "15 eV": 3.0, "20 eV": 6.75, "30 eV": 11.7, "50 eV": 15.6, "70 eV": 16.4, "100 eV": 15.8, "200 eV": 12.5, "500 eV": 7.27, "1000 eV": 4.4}, "its_peak": {"eV": 72, "Å²": 16.4}, "BEB_rate_coefficient_for_Maxwellian_electrons_m³_per_s": {"kT = 2 eV": 6.1e-16, "kT = 3 eV": 4.2e-15, "kT = 5 eV": 2.5e-14, "kT = 10 eV": 1.2e-13}, "agreement": "Its first level, at 7.43 eV, is 1% above ωB97M-V's vertical ionisation energy. Its peak is 13% above that on Hartree–Fock's levels, and its rate at kT = 3 eV is 24% above theirs."}, "in_ωB97M-V": {"dipole_moment_D": 3.4, "mean_polarisability_Å³": 13.7}, "atoms_in_ωB97X-D3(BJ)_Å": "Zr 0.000 0.000 0.000; Cl -1.422 -1.828 0.448; Cl -0.766 2.221 -0.203; C 3.226 -0.570 -0.342; O 1.848 -0.327 -0.202; H 3.792 0.303 -0.008; H 3.459 -0.769 -1.391; H 3.513 -1.437 0.259", "run_times": ["ωB97X-D3(BJ) relaxations of a neutral species, with its vibrations, and its single points in four functionals and with spin–orbit coupling, and its ions at that structure, its Hartree–Fock orbitals and its dipole in small fields, in PySCF (8 atoms): 695 s on 8 vCPUs (AMD EPYC).", "ωB97X-D3(BJ) single points of a neutral and its cation, with the neutral's Hartree–Fock orbitals and G0W0 levels, in PySCF (8 atoms): 117 s on 4 vCPUs (Intel Xeon)."]}